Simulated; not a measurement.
{"formula": "K2CdZn2Te4", "space_group": "C2/m", "property": "spin–orbit splittings at the band edges", "method": {"name": "r²SCAN with spin–orbit coupling", "program": "dft", "known_error": "In our tests on 11 semiconductors with no atom heavier than tellurium, r²SCAN's split-off energies were typically 5% under the measured ones (in Carrier and Wei, arXiv:cond-mat/0403409), while its gaps are usually too narrow, and its spin splittings have had only one test against measurement (Sakano et al., arXiv:1205.3005)."}, "notes": ["The bands, and so the gap, were made self-consistent with spin–orbit coupling, with no atom moved.", "The crystal has an inversion, which with time reversal keeps every level twofold, so no band's spins are split.", "Coordinates of k are in the reciprocal axes of the conventional cell.", "The remaining notes are on the crystal's structure and ground state.", "The gap in r²SCAN+rVV10 is typically 20 to 30% too narrow, by our tests."], "structure": {"cell": {"a": 16.901, "b": 4.277, "c": 8.184, "beta": 109.52}, "sites": [["K", "4i", 0.1246, 0, 0.5435], ["Cd", "2a", 0, 0, 0], ["Zn", "4i", 0.3261, 0, 0.0183], ["Te", "4i", 0.2114, 0, 0.1922], ["Te", "4i", 0.48, 0, 0.2323]], "relaxed_in": "r²SCAN+rVV10", "starting_structure": "a calculated one from the Alexandria database"}, "values": {"r²SCAN_gap_without_the_coupling_eV": 1.28, "r²SCAN_gap_with_the_coupling_eV": 1.29, "valence_top_at": "zone-boundary point k = (0.5, 0.5, 0)", "conduction_bottom_at": "near k = (0.02, 0.52, 0)", "valence_spin_splitting_meV": 0, "valence_spin_splitting_coefficient_α_eV_Å": 0, "conduction_spin_splitting_meV": 0, "conduction_spin_splitting_coefficient_α_eV_Å": 0}, "ground_state": {"method": "r²SCAN+rVV10", "program": "dft", "energy_above_hull_meV_per_atom": 31, "magnetic_order": "none"}, "notes_on_the_results": {"notes": ["Without the coupling, neither edge is a threefold level that lies clear of the other bands, so no split-off energy is given."]}, "run_times": {"this_property": ["r²SCAN single point, 2 runs (9 atoms): 4 s (36 k-points) and 8 s (160 k-points) on 4 vCPUs (AMD EPYC).", "r²SCAN single point with band energies (9 atoms, 36 k-points, bands at 86 k-points): 12 s on 16 vCPUs (Intel Xeon).", "r²SCAN single point with band energies, 2 runs (9 atoms, 36 k-points): 5 s (bands at 11 k-points) and 8 s (bands at 41 k-points) on 4 vCPUs (AMD EPYC).", "r²SCAN+SOC single point with band energies (9 atoms, 36 k-points, with a search for the band edges over many further k-points): 11 s on 16 vCPUs (Intel Xeon).", "Together these used 7.8 vCPU-minutes."]}}